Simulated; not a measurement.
{"fragment": "IrF", "formula": "IrF", "covered_by": "B*, 18 in the cell, or 16.4 a nm²", "face": "Ir(211)", "about": "Part of a network of reactions for the thermal atomic layer deposition of Ir on itself. The slab was cut from the crystal at rev-vdW-DF2's lattice (a = 3.859 Å), and is 8.5 Å thick, with its lowest 50% of atoms held. It has (111) terraces three atoms wide, between (100) steps. In rev-vdW-DF2's tests of this slab with Cl, CO and an adatom, a finer k-mesh than the energies' moved an energy of adsorption by up to 0.008 eV (0.4%), a wider cell (where the site was the same) by 0.009 eV (0.5%), and more held layers by 0.02 eV (1.2%), where the percentages are of those energies' mean size.", "method": "Plane-wave PAW DFT in our DFT code. rev-vdW-DF2 made the structures and vibrations, from starts that learned potentials proposed, and r²SCAN+rVV10, optB88-vdW and RPBE are single points on those structures. optB88-vdW is close kin to rev-vdW-DF2, so their agreement shows little. RPBE has no dispersion, so it binds large fragments too weakly, to the slab and to each other. A star marks what is adsorbed. Energies are electronic, with no zero-point energy unless they say so. PET-MAD ran with D3 dispersion. The slab is Ir72, with its lowest 36 atoms held, in a cell of 1.09 nm² by 25 Å, with a dipole correction. Its k-mesh is 2×2 shifted for structures and 3×3 shifted for energies, which are extrapolated from a Gaussian smearing of 0.2 eV. Each energy had a search for lower electronic states. rev-vdW-DF2's also tested for a magnet, and the other methods have spin only where it found one. In a bond or a structure the slab's atoms are marked (s) and the layer's (l), and z is from the slab's highest atom under the layer alone. Atoms count as bonded within 1.22 times the sum of their covalent radii plus 0.1 Å, and hollows of different stacking aren't told apart. Wavenumbers are with the slab held still, so by the reduced mass the stretch of a bond to one of its atoms is too low, by up to about half where that atom is much the lighter. The layer is held still too, so the stretch of a heavy atom's bond to one of its light atoms can be several times too low. The layer serves as the surface. Its atoms stay near their places in the lowest arrangement found in which all touch the slab, and none of the slab's moves by over about 1.8 Å. Each energy is taken against that layer alone. Whatever the equation names is added to the whole layer. Whether such a layer would form, or last at a process's temperature, isn't tested here.", "the_layer_alone_in_rev-vdW-DF2": {"copies_by_their_bonds": {"B to 3 Ir": 8, "B to 2 Ir": 5, "B to 5 Ir": 4, "B to 1 Ir": 1}, "contacts_of_bonding_length_between_copies": {"B–B": 19}, "it_rebuilds_the_face": "It moves atoms of the slab by up to about 1.4 Å."}, "known_errors": ["Against 9 binding energies of H, O and small molecules on Ru, Rh and Ir, derived from measurements, the mean absolute error was 0.33 eV (29% of the mean size) in rev-vdW-DF2, 0.49 (43%) in r²SCAN+rVV10, 0.33 (29%) in optB88-vdW and 0.29 (25%) in RPBE. In rev-vdW-DF2, all of them were too strong. RPBE's error is mostly that of NH₃ and two alkanes, which it binds too weakly or not at all. In rev-vdW-DF2, 7 differences between them of over 0.2 eV (0.61 on average) were 25% off, and 100% had the right sign. So rev-vdW-DF2 missed our pass mark (0.2 eV and 25%, with differences under 50% off and 85% right in sign). Trends between faces are barely tested. No measured case had a halogen, a precursor or a large ligand, or was on Mo or a compound.", "In all 26 whole reactions that were checked against tabulated enthalpies (of metal halides, carbonyls and RuO₄), all four methods put the way from the gaseous precursor to the film too far uphill, by a mean 1.6 to 1.9 eV a molecule (47% to 57% of the mean size). Their spread doesn't show this error, and how it's shared among the steps is unknown.", "That check is of clean faces. Among spectators only two values were checked, water's binding among O on Ru and CO's barrier to burning among O on Rh (with 0.44 of a layer, against the measured 0.5), and the mean absolute error was 0.18 eV (20% of the mean size) in rev-vdW-DF2, 0.33 (37%) in r²SCAN+rVV10, 0.18 (21%) in optB88-vdW and 0.27 (30%) in RPBE. These are too few for a pass.", "A lower arrangement may exist. A fragment that is no step's reactant has seldom had such a start.", "Of 161 random states and tops on covered faces, a search twice as long from another seed found one lower by over 0.1 eV for 29 (18%), by 1.12 eV at most, and only a higher one for 25. It found one for 1 of the 2 that had none.", "In 14 random cases with no spin in the narrower cells, VASP's r²SCAN+rVV10 gave the saddles' heights over their two ends within 0.008 eV of this program's on average (1.0% of their mean size), and 0.04 eV at worst."], "search": "The learned potential PET-MAD relaxed 40 starts, and then 16 changes to the lowest. Another learned potential relaxed the lowest again, with more starts. DFT relaxed 5 of the proposed structures.", "reaction": "Ir(solid) + HF(g) → IrF* + 0.5 H2(g)", "its_energy_eV": {"covered": {"rev-vdW-DF2": -0.82, "r²SCAN+rVV10": -0.99, "optB88-vdW": -0.87, "RPBE": -0.79, "range": "0.20 eV, 23% of their mean size (0.17 eV without RPBE)", "signs": "agree"}, "clean": {"rev-vdW-DF2": -0.24, "r²SCAN+rVV10": -0.35, "optB88-vdW": -0.31, "RPBE": -0.16}}, "rise_from_the_clean_face_eV": {"rev-vdW-DF2": -0.58, "r²SCAN+rVV10": -0.64, "optB88-vdW": -0.56, "RPBE": -0.63, "range": "0.08 eV, 13% of their mean size (0.08 eV without RPBE)", "signs": "agree"}, "in_rev-vdW-DF2": {"bonded": "Ir to 4 B and 1 Ir", "bonded_on_the_clean_face": "Ir to 5 Ir", "bonds_to_the_slab_Å": {"Ir1–B(l)": [2.02, 2.12, 2.15, 2.19], "Ir1–Ir(s)": [2.76]}, "own_bonds_Å": {"Ir1–F2": 1.9}, "bader_charge_e": -0.49, "bader_charges_e": {"Ir1": 0.08, "F2": -0.57}, "work_function_eV": {"the_layer_alone": 5.52, "with_it": 5.73}, "wavenumbers_cm-1": "80 90 129 161 183 598", "structure_Å": "Ir1 0.00 0.00 1.42; F2 -0.54 -0.90 3.00; Ir(s) 0.58 0.86 -1.14; B(l) 1.81 0.02 0.52; B(l) -1.01 -1.15 -0.10; B(l) 1.32 1.66 0.85; B(l) -0.36 2.01 0.85"}, "run_times": ["a search for a fragment's layers with the learned potential PET-MAD (98 atoms): 4,020 s on 16 vCPUs (AMD EPYC).", "anneals by molecular dynamics, and relaxations with a learned potential, and not DFT (90 atoms): 106 s on one shared H100.", "relaxations with a learned potential, and not DFT, 2 runs (90 to 92 atoms): 2 to 8 s each on one shared H100.", "rev-vdW-DF2 relaxation of a slab in our DFT code, 10 runs (90 to 92 atoms): 110 to 604 s each on 16 vCPUs (AMD EPYC, Intel Xeon).", "rev-vdW-DF2 single point on a slab in our DFT code, with a search for lower electronic states, 3 runs (90 to 92 atoms): 95 to 557 s each on 16 vCPUs (AMD EPYC, Intel Xeon).", "a search for a fragment's poses with the learned potential PET-MAD (92 atoms): 259 s on 16 vCPUs (AMD EPYC).", "r²SCAN+rVV10 single point on a slab in our DFT code, with a search for lower electronic states, 2 runs (90 to 92 atoms): 199 to 279 s each on 16 vCPUs (AMD EPYC).", "optB88-vdW single point on a slab in our DFT code, with a search for lower electronic states, 2 runs (90 to 92 atoms): 82 to 195 s each on 16 vCPUs (AMD EPYC, Intel Xeon).", "RPBE single point on a slab in our DFT code, with a search for lower electronic states, 2 runs (90 to 92 atoms): 61 to 78 s each on 16 vCPUs (AMD EPYC).", "rev-vdW-DF2 force constants of an adsorbate by finite differences in our DFT code (92 atoms): 448 s on 16 vCPUs (Intel Xeon)."]}